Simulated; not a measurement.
{"formula": "CuN3", "space_group": "I4_1/amd", "property": "relaxed structure and ground state", "method": {"name": "MS2", "program": "VASP 6.6.1", "in_general": "The crystal is relaxed with density functional theory in VASP, a plane-wave PAW code, using MS2, a meta-GGA functional, with spin. DFT starts from a learned potential's guess (PET-MAD or PET-OMat) where that lies near the starting structure, and from the starting structure too where the guess goes far. A few collinear magnetic orders are tried wherever a moment survives, and the relaxation keeps the starting symmetry unless such an order lowers it. All this is at 0 K, for perfectly ordered crystals, without zero-point energy, spin–orbit coupling, a Hubbard U or long-range dispersion forces. VASP gives the energies, forces and stresses, and our own optimiser moves the atoms and the cell, with the stress corrected for the finite cutoff. In our tests, runs on one structure settled in states up to 0.17 eV per atom apart, and volumes were up to 8% too small."}, "structure": {"origin_choice": 2, "cell": {"a": 8.552, "c": 5.696}, "sites": [["Cu", "8c", 0, 0, 0], ["N", "8d", 0, 0, 0.5], ["N", "16h", 0, 0.0626, 0.6844]], "relaxed_in": "MS2", "starting_structure": "a measured one from the Crystallography Open Database", "before_relaxation": {"space_group": "I4_1/a", "origin_choice": 2, "cell": {"a": 8.653, "c": 5.594}, "sites": [["Cu", "8c", 0, 0, 0], ["N", "8d", 0, 0, 0.5], ["N", "16f", 0.077, 0.077, 0.375]]}}, "values": {"volume_Å3_per_atom": 13.02, "density_g_per_cm3": 3.37, "formation_energy_eV_per_atom": 0.789, "band_gap_eV": 1.18, "least_direct_gap_eV": 1.18, "magnetic_order": "none"}, "measured": ["The calculation began from the structure of COD 2310148 (Wilsdorf, Acta Crystallographica, 1948, doi:10.1107/S0365110X48000314)."], "notes_on_the_results": {"notes": ["Relaxed CuN₃: space group I4_1/amd, 16 atoms in the primitive cell, 13.02 Å³ per atom, 3.37 g/cm³", "The crystal began in space group I4_1/a with 16 atoms in the primitive cell, and ended within 0.03 Å of this higher symmetry.", "Neighbours: Cu has 6 N (2 at 1.88 and 4 at 2.70 Å, the nearest two 180° apart) [2 more N at 2.85 Å]. N1 has 2 N at 1.18 Å (180° apart). N2 has 1 N at 1.18 Å and 3 Cu (1 at 1.88 and 2 at 2.70 Å). The shortest Cu–Cu distance is 3.34 Å.", "The strongest bonds, judged by their lengths, form chains, and the shortest contact between those is Cu–N at 2.70 Å.", "DFT ends in this structure both from the starting structure and from a learned potential's guess.", "Formation energy: 0.789 eV per atom, from fcc Cu (space group Fm-3m) and N₂ molecules.", "Magnetism: no moments survive from a start with parallel spins.", "Band gap (MS2): 1.18 eV, direct, at Γ."]}, "run_times": {"this_calculation": ["The learned potential PET-MAD, first guess at the structure, which DFT may not use (16 atoms): 13 s on 4 vCPUs (Intel Xeon).", "VASP, MS2 single point, 2 runs (16 atoms, 32 k-points, spin-polarised, light settings): 5.7 to 5.8 min each on 4 vCPUs (AMD EPYC).", "The learned potential PET-OMat, finite-difference Hessian to precondition DFT's relaxation, 3 runs (16 atoms): 9 to 11 s each on 4 vCPUs (AMD EPYC), summing to 30 s.", "VASP, MS2 relaxation, 3 runs (16 atoms): from 8.6 min (96 k-points, 5 steps) to 31 min (3×3×3 k-mesh, 25 steps) on 16 vCPUs (Intel Xeon), summing to 50 min.", "VASP, MS2 single point with band energies (16 atoms, 45 k-points, bands at 39 k-points): 5.0 min on 16 vCPUs (AMD EPYC).", "Together these used 16 vCPU-hours."]}}